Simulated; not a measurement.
{"formula": "Tl3La2CeTe6", "space_group": "C2/m", "property": "refractive index and optical absorption", "method": {"name": "r²SCAN+rVV10 by independent particles, moved to HSE06's gap, without excitons, local fields, phonons or spin–orbit coupling", "program": "dft", "known_error": "We have no test on magnets, and in our tests on 54 other crystals with direct gaps over 1.2 eV, it missed the refractive index measured below the gap by 3% on average."}, "notes": ["Spin–orbit coupling, which is left out, splits a partly filled f shell, and may change the gap and this spectrum markedly.", "The onsets share the error of HSE06's gap. We have no test on such magnets, and in our tests on 44 magnetic insulators of 3d metals HSE06 missed the measured gap by 0.7 eV on average.", "Coordinates of k are in the reciprocal axes of the conventional cell.", "The remaining notes are on the crystal's structure and ground state.", "r²SCAN leaves the 4f electron of trivalent Ce at the Fermi level, which can make an insulator a metal. A partly filled 4f shell has several states in r²SCAN, and a calculation can end in one that is up to 0.1 eV per atom above the lowest.", "r²SCAN+rVV10 can choose the wrong magnetic order, or give one to a crystal that really has none."], "caution": "The crystal's structure or ground state is in some doubt; see the notes after the results.", "structure": {"cell": {"a": 8.001, "b": 13.857, "c": 8.468, "beta": 108.36}, "sites": [["Tl", "2a", 0, 0, 0], ["Tl", "4g", 0, 0.3327, 0], ["La", "4h", 0, 0.1665, 0.5], ["Ce", "2d", 0, 0.5, 0.5], ["Te", "4i", 0.2443, 0, 0.7254], ["Te", "8j", 0.2403, 0.3345, 0.7245]], "relaxed_in": "r²SCAN+rVV10", "starting_structure": "a calculated one from the Alexandria database"}, "values": {"refractive_index_at_long_wavelengths": 2.71, "electronic_permittivity": 7.32, "refractive_index_at_589_nm": 2.95, "refractive_index_at_589_nm_by_polarisation": {"perpendicular to the ab plane": 2.93, "along a": 2.96, "along b": 2.96}, "birefringence_at_long_wavelengths": 0.001, "birefringence_at_589_nm": 0.026, "abbe_number": null, "onset_of_direct_absorption_at_1_per_μm_eV": 2.89, "onset_above_band_gap_eV": 1.58, "onset_of_direct_absorption_at_10_per_μm_eV": 3.51, "direct_absorption_at_589_nm_per_μm": 0, "efficiency_of_an_ideal_solar_cell_0.5_μm_thick_by_direct_absorption_percent": 4.4}, "ground_state": {"method": "r²SCAN+rVV10", "program": "dft", "energy_above_hull_meV_per_atom": 0, "magnetic_order": "ferromagnetic", "kind_of_order_is_decided_in_this_method": false}, "notes_on_the_results": {"notes": ["Every transition is moved up by 1.09 eV, which makes the least direct gap 2.11 eV, as in HSE06. The band gap in HSE06 is 1.31 eV, and without a phonon or the flip of a spin nothing is absorbed between the two.", "The transition across r²SCAN+rVV10's least direct gap, at the zone-boundary point k = (0, 1, 0.5), is forbidden or nearly so: its Kane energy 2|p|²/m is under 0.01 eV. The first transition at that point whose mean Kane energy is 1 eV or more lies 1.10 eV higher.", "Direct absorption that is under 1 per μm, but can still matter in a thick piece, begins at the least direct gap of 2.11 eV.", "Some polarisation reaches 1 per μm at 2.84 eV, and at 3.16 eV all of them do, a spread of 0.32 eV. The first polarisation lies along a and the last perpendicular to the ab plane, 89° apart.", "Up to 9 eV, the mean ε₂, smoothed by 0.1 eV, has peaks of 13 at 4.1 eV and 18 at 5.4 eV.", "The mean index rises by 0.2060 from 656 to 486 nm, for an Abbe number of 9.5, which doesn't count, since the crystal absorbs at or near those wavelengths.", "Sunlight (AM1.5G) offers 35.6 mA/cm² above the band gap of 1.31 eV, of which a film 500 nm thick on a mirror, with no reflection at its front, absorbs 5.0 by direct transitions. With only the radiative loss of a perfect absorber with that gap, a film's efficiency would be 4.4%. That is as uncertain as the absorption near the edge.", "The shift exceeds the gap that it corrects, so the strength of the absorption near the edge is uncertain. Where that absorption is strong, the index is uncertain too, even at long wavelengths. In a magnet one shift for all transitions is crude, and those within an ion's own shell, which colour many such crystals, are missing. With Tl, spin–orbit coupling could lower the edge by anything from almost nothing to about 1.2 eV, and no value from this spectrum is corrected for that. If p, d or f levels of Tl and Te form a band edge, spin–orbit coupling mixes them, which can brighten a weak or forbidden transition, though not one that parity forbids, and can shrink the spread between polarisations. r²SCAN+rVV10 misplaces the f levels of La and Ce, so the transitions from or to them are unreliable.", "The remaining notes are on the crystal's structure and ground state.", "The magnetic order is undecided, since the lowest states are too close to rank with confidence.", "The magnetic order is in doubt, since the runs that ranked the orders may have filled the orbitals differently.", "Beside the open 4f shell of trivalent Ce, the gap in r²SCAN+rVV10 usually opens at the 4f levels, and one of this size was typically a third of HSE06's in our tests."]}, "run_times": {"this_property": ["HSE06 single point with band energies, with its SCF unconverged (12 atoms, 3×3×3 k-mesh, bands at 7 k-points, spin-polarised): 1.8 min on 16 vCPUs (Intel Xeon).", "HSE06 single point with band energies (12 atoms, 3×3×3 k-mesh, bands at 7 k-points, spin-polarised): 30 min on 16 vCPUs (Intel Xeon).", "HSE06 single point with band energies (12 atoms, 3×3×3 k-mesh, bands at 7 k-points, spin-polarised): 10 min on 32 vCPUs (Intel Xeon).", "PBEsol+U single point, 3 runs (12 atoms, 8 k-points, spin-polarised): 30 s to 5.0 min each on 4 vCPUs (Intel Xeon), summing to 6.1 min.", "PBEsol+U search for the lowest filling of the orbitals (12 atoms, 8 k-points, spin-polarised, light settings): 2.1 min on 4 vCPUs (Intel Xeon).", "r²SCAN+rVV10 single point with independent-particle optics, 2 runs (12 atoms, 100 k-points, spin-polarised): 12 min (1 k-point for the optics, 57 empty bands) and 19 min (112 empty bands, k·p interpolation between the k-points) on 16 vCPUs (Intel Xeon).", "Together these used 22 vCPU-hours."]}}